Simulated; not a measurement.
{"formula": "ScHf3Fe8", "space_group": "R3m", "property": "orbital make-up of the electronic states", "method": {"name": "r²SCAN, with Löwdin's projections of the states", "program": "our DFT code", "known_error": "In our tests on 61 crystals, our DFT code and VASP agreed within 0.05 eV on a centre and 1 point on a share nine times in ten, but another choice of orbitals often changes a share by 10 to 60% of itself, and typically moves a centre by 0.1 eV, or by 0.3 for an early metal's d and 0.7 for a metal's p."}, "notes": ["Our DFT code projects the states on free atoms' orbitals, made orthogonal by Löwdin's method, and our own script averages over energy, so counts and shares are approximate.", "A shell's centre is the mean energy of the middle 80% of its filled states, over all its element's atoms, and its marks are the means around their 10% and 90% points. Its count includes its share of the bonds, so a formally empty shell has one too.", "Energies are from the Fermi level, and states are counted down to −12 eV, or −17 for Sc 3d and Hf 5d. A shell may have gaps between its marks, so its centre is a mean and needn't be a level. Weight in a distant band can pull a mark far out, and the centre too.", "Densities of states are of both spins, and are converged to about 5%, except beside narrow peaks and in dips. Those at the Fermi level are averaged over about 0.1 eV, so beside a steep edge they take in its tail.", "The rest of the states lies in shells that aren't named, such as most elements' outer s, or in no orbital, as between the atoms. Most metals' empty p shells aren't projected on, so their neighbours' counts and shares take in part of that weight.", "The d shell of Sc is wide enough to take in part of the neighbours' states, so its weight in the filled states and at the Fermi level can be too high.", "These states are calculated without spin–orbit coupling, which would split Hf 5d.", "The remaining notes are on the crystal's structure and ground state.", "r²SCAN can give a metal moments that are too large, or that the real one lacks, and can choose the wrong order."], "structure": {"cell": {"a": 4.973, "c": 24.357}, "sites": [["Sc", "3a", 0, 0, 0], ["Hf", "3a", 0, 0, 0.1244], ["Hf", "3a", 0, 0, 0.5002], ["Hf", "3a", 0, 0, 0.6258], ["Fe", "3a", 0, 0, 0.3127], ["Fe", "3a", 0, 0, 0.8126], ["Fe", "9b", 0.1663, 0.8337, 0.3963], ["Fe", "9b", 0.1669, 0.8331, 0.8957]], "relaxed_in": "r²SCAN", "starting_structure": "a calculated one from the Alexandria database"}, "values": {"filled_shells": {"Sc 3d": {"electrons_per_atom": 2.0, "centre_eV": -1.87, "lower_mark_eV": -4.2, "upper_mark_eV": -0.7}, "Hf 5d": {"electrons_per_atom": 3.2, "centre_eV": -2.34, "lower_mark_eV": -4.5, "upper_mark_eV": -0.8}, "Fe 3d": {"electrons_per_atom": 6.8, "centre_eV": -2.45, "lower_mark_eV": -4.2, "upper_mark_eV": -0.9}}, "states_at_the_fermi_level_per_eV_per_atom": 0.5, "mean_states_per_eV_per_atom_in_ranges_from_the_fermi_level": {"−1.5 to 0 eV": 1.22, "−0.3 to 0 eV": 0.36, "0 to 0.3 eV": 0.49, "0 to 1.5 eV": 0.88}, "shares_at_the_fermi_level_percent": {"Fe 3d": 49, "Hf 5d": 23, "Sc 3d": 5, "the rest": 22}, "states_at_the_fermi_level_per_eV_per_atom_of_its_element": {"Sc 3d": 0.31, "Hf 5d": 0.47, "Fe 3d": 0.37}}, "ground_state": {"method": "r²SCAN", "program": "our DFT code", "energy_above_hull_meV_per_atom": 0, "magnetic_order": "ferrimagnetic"}, "notes_on_the_results": {"notes": ["Within 1.5 eV of the Fermi level the density of states, per eV and atom and averaged over about 0.1 eV, is highest (2.28) at −1.10 eV. It stays above half of that from −1.83 to −0.68 eV, which reaches beyond those 1.5 eV. Within 1.5 eV of the Fermi level it is lowest (0.24) at −0.30 eV."]}, "run_times": {"this_property": ["Our DFT code, r²SCAN single point with density of states (12 atoms, 9×9×9 k-mesh, 16×16×16 k-mesh for the density of states, spin-polarised): 4.0 min on 16 vCPUs (AMD EPYC)."]}}